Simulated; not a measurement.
{"material": "amorphous Ge₂₈Sb₁₆Te₂₉Se₂₇", "family": "selector and phase-change alloys", "design": {"base": "Ge", "second": "Sb", "second_percent": 16, "third": "Te", "third_percent": 29, "fourth": "Se", "fourth_percent": 27}, "nominal_atomic_percent": {"Ge": 28.0, "Sb": 16.0, "Se": 27.0, "Te": 29.0}, "method": "One cell of this glass, which learned potentials quenched from the melt and DFT then relaxed. One cell's values scatter about the glass's. The melts were cooled under a load, which was chosen to bring six trial glasses near their measured densities. So fast a quench leaves more disorder than a real glass has, and the composition may really crystallise or unmix. VASP then calculated the cells in r²SCAN+rVV10 at one k-point, without spin. A learned potential proposes how the ions follow a strain or a field, and directions in which it slides are pinned. That can leave one cell's modulus a fifth too high. The moduli are Voigt's averages, an upper bound. Neighbours are counted within 0.4 Å of the sum of their covalent radii but not across four-membered rings, and their means are over the atoms. The mean bond length averages each kind of bond's median. The formation energy is from the elements' crystals and molecules, with no correction. The electrons' responses are plain r²SCAN's. The spectrum is of independent electrons on a finer mesh, with the empty bands raised by HSE06's shift. Tauc's line is fitted where α is 100,000 to 400,000 per cm. The index is at 1550 nm, from that spectrum alone. The index leaves out the defects' absorption, below the Tauc gap or under 0.25 eV in r²SCAN. A nearly gapless cell's index can be a fifth from the others'.", "check_against_measurements": {"summary": "Against measurements on chalcogenide films and glasses, this method's mean error, and its root-mean-square error in a change, were: density 3% low and 4% (32 cases, and 1 with no value); Young's modulus 14% low and 20% (32 cases); index 7% high and 11% (18 cases); dielectric constant κ 4% high and 24% (8 cases, and 2 with no value); Tauc gap 22% low and 29% (27 cases). Over amorphous materials of all sorts, they were 1% high and 2% for 50 bond lengths, and 1% high and 13% for 53 coordination numbers. Between like materials the Tauc gap did no better than predicting no change. There were too few cases to judge dielectric constant κ. No formation energy or thermal conductivity was compared.", "properties": {"density": {"bar": "met", "least_change_taken_as_resolved": "10%"}, "Young's modulus": {"bar": "missed, with an error in a change of 20%, against a bar of 13% and 44% for predicting no change", "least_change_taken_as_resolved": "22%"}, "refractive index": {"bar": "missed, with an error in a change of 11%, against a bar of 3.5% and 22% for predicting no change", "least_change_taken_as_resolved": "13%"}, "mean bond length": {"bar": "missed, with an error in a change of 2.7% among films, against a bar of 2% and 22% for predicting no change", "least_change_taken_as_resolved": "4%"}, "mean coordination number": {"bar": "missed, with an error in a change of 13% (15% among films), against a bar of 10% and 69% for predicting no change", "least_change_taken_as_resolved": "17%"}}, "failed": {"Tauc gap, between like materials": "an error in a change of 29%, against a bar of 9% and 24% for predicting no change"}}, "atoms_in_the_cell": {"Ge": 28, "Sb": 16, "Se": 27, "Te": 29}, "density_g_per_cm3": 5.122, "youngs_modulus_gpa": 20.913, "mean_coordination": 2.72, "mean_bond_length_angstrom": 2.61, "formation_energy_ev_per_atom": -0.053, "static_dielectric_constant": 22.668, "refractive_index": 3.965, "tauc_gap_ev": 0.7, "bulk_modulus_gpa": 16.558, "shear_modulus_gpa": 8.109, "electronic_dielectric_constant": 12.523, "hse06_gap_between_levels_at_gamma_ev": 0.759, "failures": [], "structure_from_the_learned_potential": {"cubic_cell_side_angstrom": 14.592, "positions_angstrom": {"Ge": [[11.793, 4.863, 7.547], [10.917, 1.34, 5.813], [13.049, 12.866, 5.848], [3.932, 6.205, 3.74], [5.207, 1.126, 5.435], [2.492, 10.562, 6.537], [9.952, 10.919, 5.13], [11.755, 8.088, 9.826], [12.08, 11.593, 11.192], [13.562, 13.614, 13.262], [5.451, 10.333, 12.182], [5.687, 3.333, 12.469], [3.27, 3.972, 6.584], [2.048, 4.616, 10.381], [14.511, 7.037, 2.336], [7.561, 0.547, 13.402], [9.341, 4.393, 4.968], [3.485, 12.773, 7.166], [11.138, 6.146, 1.806], [13.373, 1.437, 13.957], [8.767, 10.005, 10.805], [0.267, 4.82, 14.005], [1.895, 9.907, 13.154], [1.131, 13.742, 1.62], [2.759, 9.069, 2.202], [11.577, 4.942, 3.942], [2.888, 1.84, 13.585], [12.463, 1.106, 3.948]], "Sb": [[12.468, 8.677, 13.813], [8.19, 9.051, 2.129], [3.417, 3.808, 2.586], [4.572, 12.413, 3.516], [4.38, 13.664, 14.006], [0.8, 6.574, 11.758], [10.466, 2.442, 10.989], [11.11, 2.075, 0.598], [7.4, 5.568, 3.628], [13.578, 9.55, 6.784], [6.008, 13.213, 8.006], [7.197, 10.869, 6.884], [4.761, 7.927, 10.986], [7.128, 14.527, 10.849], [2.196, 11.89, 10.395], [7.372, 4.859, 11.071]], "Se": [[6.879, 13.406, 0.289], [14.073, 11.921, 7.753], [6.736, 2.464, 14.457], [12.477, 5.768, 14.37], [12.937, 3.226, 2.898], [4.754, 12.305, 10.947], [7.73, 10.973, 12.705], [10.057, 11.836, 9.948], [3.568, 14.452, 1.774], [9.576, 4.355, 12.446], [3.737, 4.175, 13.581], [3.301, 14.167, 5.124], [2.718, 9.827, 8.924], [8.299, 1.903, 9.618], [14.346, 0.075, 4.987], [1.201, 12.964, 13.786], [1.65, 5.878, 1.15], [2.213, 13.961, 8.78], [2.258, 11.33, 3.22], [2.03, 3.189, 4.677], [2.934, 7.535, 12.982], [6.925, 14.093, 5.701], [10.023, 8.075, 11.477], [8.877, 2.078, 4.929], [13.329, 13.595, 10.869], [4.715, 2.224, 7.461], [13.533, 2.704, 11.916]], "Te": [[11.194, 8.772, 1.807], [4.892, 6.001, 6.159], [10.17, 0.327, 13.032], [4.171, 10.732, 14.528], [8.796, 7.966, 4.628], [10.925, 8.922, 7.527], [9.242, 5.278, 7.401], [11.442, 14.245, 2.065], [12.256, 2.299, 7.824], [0.824, 1.956, 0.879], [8.767, 5.314, 1.145], [0.216, 9.43, 0.742], [10.538, 13.42, 6.524], [12.646, 5.632, 9.892], [5.916, 2.489, 3.362], [13.74, 9.605, 10.636], [1.414, 2.056, 11.251], [13.197, 5.995, 5.622], [6.749, 7.017, 12.786], [4.481, 5.118, 9.727], [7.228, 8.934, 8.968], [1.738, 7.633, 4.346], [1.101, 4.5, 7.954], [5.234, 7.757, 2.093], [12.79, 10.791, 4.255], [8.62, 11.706, 2.96], [4.964, 9.942, 5.459], [11.717, 11.616, 13.817], [4.718, 1.407, 10.943]]}}, "structure_relaxed_by_dft": {"cubic_cell_side_angstrom": 14.708, "positions_angstrom": {"Ge": [[11.816, 4.989, 7.564], [10.971, 1.348, 5.828], [13.149, 12.95, 6.145], [3.781, 6.318, 3.779], [5.2, 1.263, 5.525], [2.651, 10.615, 6.471], [9.938, 11.163, 5.332], [11.833, 8.131, 9.932], [12.025, 11.687, 11.406], [13.711, 13.626, 13.568], [5.434, 10.307, 12.231], [5.813, 3.165, 12.562], [3.148, 4.05, 6.647], [2.052, 4.627, 10.534], [14.653, 7.177, 2.187], [7.769, 0.432, 13.524], [9.429, 4.44, 4.88], [3.51, 12.905, 7.129], [11.334, 6.071, 1.787], [13.591, 1.441, 13.881], [8.791, 10.008, 10.875], [0.285, 4.698, 13.998], [1.968, 10.121, 13.166], [1.228, 13.905, 1.399], [2.816, 9.272, 2.145], [11.711, 4.906, 3.946], [2.928, 1.904, 13.656], [12.627, 0.997, 4.089]], "Sb": [[12.539, 8.803, 13.886], [8.627, 9.258, 2.141], [3.22, 3.92, 2.644], [4.613, 12.671, 3.395], [4.389, 13.985, 13.932], [0.781, 6.575, 11.91], [10.692, 2.485, 11.256], [11.458, 1.967, 0.73], [7.457, 5.775, 3.613], [13.777, 9.56, 6.842], [5.97, 13.447, 8.118], [7.264, 11.121, 7.038], [4.7, 7.888, 11.027], [7.388, 14.56, 10.952], [2.158, 11.939, 10.359], [7.422, 4.682, 11.052]], "Se": [[6.942, 13.459, 0.246], [14.062, 11.879, 8.036], [6.954, 2.39, 14.528], [12.453, 5.248, 14.573], [13.158, 3.114, 3.061], [4.729, 12.235, 10.905], [7.699, 10.982, 12.751], [10.111, 11.81, 9.989], [3.676, 14.618, 1.715], [9.601, 4.442, 12.53], [3.977, 4.134, 13.777], [3.358, 14.353, 5.105], [2.486, 9.844, 8.834], [8.387, 1.91, 9.798], [14.454, 0.047, 5.331], [1.46, 13.284, 13.653], [1.635, 5.919, 1.072], [2.177, 14.018, 8.768], [2.361, 11.474, 3.299], [1.883, 3.261, 4.765], [2.901, 7.647, 13.061], [6.968, 14.429, 5.891], [9.995, 7.989, 11.435], [8.989, 2.097, 4.807], [13.277, 13.674, 11.142], [4.583, 2.314, 7.553], [13.306, 3.118, 12.231]], "Te": [[11.51, 8.733, 1.984], [4.718, 6.106, 6.211], [10.385, 0.323, 13.251], [4.225, 10.881, 14.569], [8.848, 8.087, 4.689], [11.098, 8.977, 7.622], [9.262, 5.298, 7.338], [11.988, 14.2, 2.121], [12.406, 2.45, 7.724], [0.91, 2.005, 0.82], [8.824, 5.615, 1.136], [0.252, 9.666, 0.62], [10.632, 13.597, 6.783], [12.711, 5.665, 9.924], [5.816, 2.599, 3.422], [13.729, 9.644, 10.991], [1.696, 2.136, 11.293], [13.244, 6.103, 5.631], [6.771, 6.956, 12.711], [4.498, 5.063, 9.808], [7.245, 9.068, 8.98], [1.629, 7.834, 4.267], [1.048, 4.658, 8.106], [5.202, 7.79, 2.181], [12.917, 10.953, 4.461], [8.837, 11.911, 3.038], [5.172, 10.059, 5.53], [11.203, 11.262, 13.87], [4.854, 1.151, 11.091]]}}, "run_times": ["melt and quench on a learned NEP in LAMMPS, and an anneal on PET-MAD-S 1.6, 6 runs (100 atoms): 1,199 to 1,270 s each on 4 vCPUs (AMD EPYC).", "r²SCAN+rVV10 relaxation in VASP, 6 runs (100 atoms): 314 to 1,078 s each on 16 vCPUs (AMD EPYC, Intel Xeon).", "r²SCAN response to a field in VASP, with no result: 4,849 s on 16 vCPUs (AMD EPYC).", "r²SCAN+rVV10 elastic constants in VASP, 6 runs (100 atoms): 660 to 1,376 s each on 16 vCPUs (AMD EPYC, Intel Xeon).", "HSE06 levels in VASP, 4 runs (100 atoms): 182 to 244 s each on 16 vCPUs (AMD EPYC, Intel Xeon).", "r²SCAN optical spectrum in VASP, 4 runs (100 atoms): 406 to 641 s each on 16 vCPUs (AMD EPYC, Intel Xeon).", "r²SCAN response to a field in VASP, 3 runs (100 atoms): 1,670 to 3,053 s each on 16 vCPUs (AMD EPYC, Intel Xeon).", "r²SCAN+rVV10 force constants in VASP, 3 runs (100 atoms): 435 to 789 s each on 16 vCPUs (AMD EPYC, Intel Xeon)."]}